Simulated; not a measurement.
{"material": "amorphous SiO₂/largely crystalline HfO₂ with an oxide layer of 50% La and 50% U", "family": "dipole layers between amorphous silica and largely crystalline hafnia", "design": {"dopant": "U", "codopant": "La", "share": 50}, "added_cations_1e14_per_cm2": {"La": 3.63, "U": 3.63}, "method": "Learned potentials made this structure. NEP89 quenched the two films, and PET-MAD relaxed them, and then, with every mass set to 25 u, melted the middle of the stack at 5000 K, held it at 3200 K for 4.5 ps, cooled it to 1400 K in 9 ps and then to 100 K, and relaxed it. r²SCAN at 500 eV (PAW, Γ point, dipole correction) then relaxed it for up to 12 steps, towards 0.12 eV/Å. Atoms tagged 0 stayed where the potentials put them, and those tagged 2 moved as one body. The undoped stacks' and crystalline oxides' values were calculated beforehand in the DFT code, with the same PAW files. A threshold shift is the vacuum step of a blank, which is the same stack with a layer of HfO₂, less this stack's.", "check_against_measurements": "This method missed its check: for six elements, differences between mean shifts were 0.32 V off, where 0.25 was allowed and predicting no change gives 0.44. That supports a large change's direction, and not its size. The other quantities are unchecked. No measured shift was compared for U.", "limits": "There is no silicon channel, gate metal or fixed charge, and the layer was put at the interface by hand. The potentials have no explicit long-range electrostatics. PET-MAD's energies favour large dipoles more than r²SCAN's do, so it probably exaggerates differences between layers. The slab's free faces can set its gap. The melt's height is fixed by an assumed volume for each oxide, which the added thickness mostly repeats.", "note": "This is one small glass. Its step scatters from glass to glass by 0.6 to 1.2 V, depending on the layer, so only the mean of many is a prediction. A state's shares are as the DFT code divides it among the atoms, and another division would give other shares.", "zero_of_the_shifts": "The blank only adds HfO₂ to HfO₂, which should shift nothing, yet its vacuum step lies 0.26 ± 0.05 V from that of the stack with no layer, for an unknown cause. So the zero of these shifts is unsure by about that much, and those from the blank were mostly more negative than the measured ones.", "threshold_shift_of_all_cells_V": {"mean": -0.339, "standard_error": 0.064, "cells": 125, "mean_from_the_stack_with_no_layer": -0.081}, "r2SCAN": {"vacuum_step_hafnia_less_silica_eV": -0.434, "slab_gap_eV": 2.048, "highest_filled_state_shares": {"Si": 0.0, "O": 0.92, "Hf": 0.03, "U": 0.03, "La": 0.02}, "lowest_empty_state_shares": {"Si": 0.0, "O": 0.09, "Hf": 0.0, "U": 0.9, "La": 0.0}, "threshold_shift_V": -0.938, "largest_force_left_eV_per_angstrom": 0.298, "dopants": {"La": {"effective_coordination_number": 4.44, "oxygen_bond_angstrom": 2.366, "share_of_its_oxygens_on_Si": 0.28, "share_of_its_oxygens_on_Hf": 0.33}, "U": {"effective_coordination_number": 4.36, "oxygen_bond_angstrom": 2.003, "share_of_its_oxygens_on_Si": 0.1, "share_of_its_oxygens_on_Hf": 0.5}}, "Si_O_Si_bridges": 45, "oxygens_on_one_Si": 6, "O_O_bonds": 0}, "structure_from_the_learned_potentials": {"cell_angstrom": [10.5, 10.5, 30.0], "elements": "Si Si Si O Si O Si O O O O Si Si Si Si O O Si O Si Si O O Si O Si O O Si O O Si O Si O Si Si O Si Si Si O O O O O O O O Si O O O O Si O O O O O O O O O O O O O O O O O O Hf Hf O O O O O O O O O Hf O O O O O O O O Hf O O O Hf O Hf O O Hf O Hf Hf Hf O O O Hf O O Hf Hf O O Hf O O Hf Hf O O O Hf Hf O O Hf Hf O Hf O O O O Hf Hf O O Hf O O O O U O U O O U La La O O O O O La O O O La O U O O O O", "tags": "10111100011101110101110110100110100001000111000001010100100100000101011121111211211122212221211122121122112222222211222211212111121121211212122111111111111111111111111111", "positions_angstrom": [[1.9, 7.268, 11.069], [4.583, 10.281, 6.176], [5.666, 5.968, 11.215], [9.791, 10.186, 11.996], [9.778, 9.212, 13.308], [8.34, 3.969, 10.117], [7.96, 3.932, 8.561], [3.571, 0.845, 5.418], [2.392, 4.998, 7.68], [2.283, 3.554, 12.91], [5.753, 6.716, 9.773], [8.634, 6.524, 11.917], [2.43, 1.911, 5.934], [3.694, 0.629, 11.448], [4.444, 3.252, 10.394], [3.039, 0.768, 9.952], [4.439, 0.126, 7.778], [1.788, 4.264, 11.546], [9.932, 1.533, 7.434], [9.332, 3.722, 11.362], [8.658, 0.736, 11.467], [4.611, 6.192, 12.395], [4.771, 2.489, 8.956], [2.335, 9.4, 13.265], [5.573, 4.33, 10.89], [3.667, 1.329, 8.58], [2.901, 6.81, 9.86], [2.744, 3.464, 5.506], [8.448, 7.494, 6.732], [9.284, 7.657, 12.889], [4.767, 9.974, 11.608], [3.612, 7.319, 6.463], [1.493, 5.859, 11.777], [7.721, 10.218, 5.994], [0.664, 5.128, 5.814], [2.115, 6.365, 8.511], [6.062, 6.389, 8.201], [8.934, 2.283, 11.958], [2.249, 4.91, 6.055], [8.604, 1.15, 8.288], [9.87, 1.815, 5.83], [2.984, 3.988, 10.436], [0.623, 8.077, 10.374], [8.896, 6.792, 10.348], [9.361, 3.34, 5.493], [0.924, 1.578, 5.365], [7.606, 2.42, 8.103], [9.434, 7.773, 8.01], [8.337, 8.736, 5.692], [10.097, 7.256, 9.383], [4.711, 6.505, 7.341], [4.406, 2.147, 11.628], [7.852, 10.403, 7.607], [7.323, 0.332, 12.266], [9.651, 4.77, 6.236], [9.295, 4.494, 7.809], [0.581, 6.069, 8.927], [6.132, 10.405, 5.649], [3.072, 6.178, 5.406], [9.081, 5.016, 12.342], [4.128, 8.732, 5.876], [7.008, 7.414, 7.426], [8.808, 6.131, 5.902], [6.715, 4.896, 8.191], [2.352, 7.602, 7.472], [2.385, 3.927, 18.614], [8.712, 0.802, 5.251], [2.556, 8.258, 12.118], [2.51, 1.845, 7.562], [8.802, 0.779, 9.846], [7.006, 6.559, 12.036], [0.399, 3.647, 10.983], [8.642, 1.695, 24.676], [5.858, 8.814, 19.574], [8.66, 10.26, 20.588], [0.318, 2.344, 16.686], [8.329, 9.37, 18.599], [8.611, 3.446, 22.721], [4.485, 7.195, 19.179], [8.01, 0.863, 16.626], [0.957, 8.681, 24.749], [1.996, 8.899, 20.528], [7.017, 7.096, 18.879], [1.985, 5.229, 20.756], [4.766, 5.183, 23.206], [8.645, 8.688, 24.685], [8.609, 10.435, 22.729], [0.524, 5.304, 17.094], [5.886, 3.437, 22.909], [3.396, 1.688, 24.688], [8.614, 6.946, 22.72], [2.48, 0.363, 12.508], [0.641, 6.94, 22.92], [3.141, 3.534, 20.585], [5.23, 5.094, 17.326], [9.788, 5.174, 21.07], [3.397, 8.679, 24.676], [7.355, 6.937, 24.302], [7.489, 2.558, 19.073], [10.021, 5.192, 23.207], [1.79, 6.998, 18.903], [9.681, 8.169, 16.697], [7.35, 3.441, 24.302], [3.362, 6.917, 22.728], [8.424, 6.872, 20.542], [3.081, 0.11, 20.687], [10.022, 8.686, 23.219], [3.356, 10.44, 22.731], [3.357, 3.428, 22.722], [3.395, 5.174, 24.682], [10.022, 1.689, 23.214], [0.955, 1.69, 24.744], [0.952, 5.189, 24.74], [7.353, 10.439, 24.31], [5.624, 1.646, 19.225], [2.318, 1.373, 15.207], [0.634, 3.439, 22.923], [2.106, 10.435, 24.319], [6.206, 8.684, 24.733], [0.635, 10.436, 22.936], [5.682, 5.548, 19.233], [0.668, 5.17, 19.063], [6.2, 5.188, 24.731], [6.746, 0.211, 20.024], [8.642, 5.196, 24.673], [8.632, 3.487, 20.586], [3.892, 3.7, 17.323], [8.268, 3.94, 16.493], [9.353, 1.637, 21.12], [2.105, 6.931, 24.313], [3.078, 7.044, 20.607], [9.817, 8.572, 21.005], [4.765, 1.688, 23.212], [9.776, 6.8, 19.046], [6.203, 1.694, 24.735], [2.109, 1.805, 20.538], [4.496, 8.751, 21.142], [4.773, 8.683, 23.209], [8.948, 2.491, 17.481], [5.881, 10.438, 22.925], [7.295, 8.518, 20.974], [2.106, 3.435, 24.311], [5.887, 6.933, 22.911], [6.378, 2.81, 14.176], [4.817, 3.54, 19.33], [5.88, 9.238, 17.428], [7.804, 8.853, 16.8], [4.299, 10.439, 19.082], [0.551, 8.658, 18.816], [4.626, 1.693, 21.066], [10.372, 10.439, 19.249], [7.615, 1.24, 14.497], [4.524, 4.042, 13.652], [3.83, 10.263, 16.562], [8.728, 9.743, 14.408], [0.233, 4.353, 14.47], [4.516, 5.362, 21.028], [3.533, 9.202, 14.327], [6.04, 0.056, 14.779], [9.378, 5.798, 15.862], [9.359, 1.976, 14.483], [4.746, 1.873, 17.309], [3.174, 3.929, 15.466], [5.733, 8.82, 13.202], [7.288, 5.07, 20.442], [1.187, 2.839, 14.94], [1.88, 9.466, 17.619], [7.203, 7.702, 15.384], [9.901, 3.544, 19.031], [0.819, 9.183, 13.838]]}, "structure_after_r2SCAN": {"cell_angstrom": [10.5, 10.5, 30.0], "elements": "Si Si Si O Si O Si O O O O Si Si Si Si O O Si O Si Si O O Si O Si O O Si O O Si O Si O Si Si O Si Si Si O O O O O O O O Si O O O O Si O O O O O O O O O O O O O O O O O O Hf Hf O O O O O O O O O Hf O O O O O O O O Hf O O O Hf O Hf O O Hf O Hf Hf Hf O O O Hf O O Hf Hf O O Hf O O Hf Hf O O O Hf Hf O O Hf Hf O Hf O O O O Hf Hf O O Hf O O O O U O U O O U La La O O O O O La O O O La O U O O O O", "tags": "10111100011101110101110110100110100001000111000001010100100100000101011121111211211122212221211122121122112222222211222211212111121121211212122111111111111111111111111111", "positions_angstrom": [[1.903, 7.284, 11.085], [4.583, 10.281, 6.176], [5.667, 5.927, 11.208], [9.593, 10.085, 11.907], [9.597, 9.19, 13.257], [8.306, 3.913, 10.124], [7.96, 3.932, 8.561], [3.571, 0.845, 5.418], [2.392, 4.998, 7.68], [2.06, 3.461, 12.778], [5.747, 6.694, 9.776], [8.616, 6.485, 11.883], [2.43, 1.911, 5.934], [3.688, 0.6, 11.472], [4.468, 3.233, 10.405], [3.08, 0.714, 9.948], [4.439, 0.126, 7.778], [1.779, 4.296, 11.438], [9.932, 1.533, 7.434], [9.468, 3.765, 11.221], [8.744, 0.888, 11.45], [4.577, 6.219, 12.348], [4.771, 2.489, 8.956], [2.162, 9.447, 13.263], [5.597, 4.299, 10.909], [3.667, 1.329, 8.58], [2.89, 6.834, 9.86], [2.744, 3.464, 5.506], [8.448, 7.494, 6.732], [9.224, 7.583, 12.919], [4.765, 9.97, 11.755], [3.612, 7.319, 6.463], [1.554, 5.875, 11.812], [7.721, 10.218, 5.994], [0.664, 5.128, 5.814], [2.115, 6.365, 8.511], [6.062, 6.389, 8.201], [9.464, 2.3, 11.846], [2.249, 4.91, 6.055], [8.604, 1.15, 8.288], [9.87, 1.815, 5.83], [3.053, 4.044, 10.429], [0.61, 8.075, 10.4], [8.87, 6.81, 10.325], [9.361, 3.34, 5.493], [0.924, 1.578, 5.365], [7.606, 2.42, 8.103], [9.434, 7.773, 8.01], [8.337, 8.736, 5.692], [10.095, 7.271, 9.386], [4.711, 6.505, 7.341], [4.356, 2.135, 11.632], [7.852, 10.403, 7.607], [7.347, 0.868, 12.223], [9.651, 4.77, 6.236], [9.295, 4.494, 7.809], [0.577, 6.097, 8.904], [6.132, 10.405, 5.649], [3.072, 6.178, 5.406], [9.157, 5.002, 12.251], [4.128, 8.732, 5.876], [7.008, 7.414, 7.426], [8.808, 6.131, 5.902], [6.715, 4.896, 8.191], [2.352, 7.602, 7.472], [1.929, 4.233, 18.565], [8.712, 0.802, 5.251], [2.527, 8.277, 12.164], [2.51, 1.845, 7.562], [8.817, 0.823, 9.831], [7.002, 6.457, 12.046], [0.452, 3.888, 10.625], [8.179, 1.995, 24.606], [5.404, 9.097, 19.536], [8.206, 10.57, 20.52], [-0.029, 2.579, 16.596], [7.92, 9.575, 18.562], [8.149, 3.746, 22.652], [4.033, 7.486, 19.106], [7.709, 1.062, 16.532], [0.494, 8.981, 24.68], [1.539, 9.203, 20.484], [6.574, 7.381, 18.765], [1.529, 5.517, 20.705], [4.304, 5.484, 23.136], [8.183, 8.988, 24.616], [8.146, 10.735, 22.66], [0.09, 5.675, 17.046], [5.423, 3.737, 22.84], [2.933, 1.988, 24.618], [8.152, 7.246, 22.65], [2.408, 0.363, 12.468], [0.179, 7.24, 22.85], [2.695, 3.826, 20.522], [4.686, 5.381, 17.211], [9.317, 5.464, 20.994], [2.935, 8.979, 24.606], [6.893, 7.237, 24.232], [7.058, 2.832, 18.958], [9.559, 5.492, 23.137], [1.338, 7.308, 18.88], [9.194, 8.339, 16.639], [6.888, 3.741, 24.232], [2.9, 7.217, 22.658], [7.965, 7.147, 20.483], [2.636, 0.399, 20.626], [9.559, 8.987, 23.149], [2.894, 10.74, 22.661], [2.894, 3.728, 22.652], [2.933, 5.475, 24.612], [9.56, 1.989, 23.144], [0.492, 1.99, 24.674], [0.49, 5.49, 24.67], [6.891, 10.739, 24.24], [5.183, 1.933, 19.15], [1.813, 1.253, 15.066], [0.171, 3.739, 22.854], [1.644, 10.735, 24.25], [5.744, 8.985, 24.664], [0.172, 10.737, 22.866], [5.214, 5.838, 19.117], [0.217, 5.475, 19.004], [5.738, 5.488, 24.661], [6.316, 0.488, 19.914], [8.18, 5.496, 24.603], [8.18, 3.778, 20.497], [3.407, 3.936, 17.276], [7.934, 4.17, 16.338], [8.895, 1.938, 21.037], [1.643, 7.231, 24.243], [2.633, 7.325, 20.554], [9.367, 8.882, 20.924], [4.302, 1.989, 23.142], [9.337, 7.106, 19.012], [5.74, 1.994, 24.665], [1.678, 2.093, 20.456], [4.038, 9.041, 21.076], [4.311, 8.983, 23.139], [8.582, 2.759, 17.39], [5.418, 10.738, 22.856], [6.834, 8.794, 20.912], [1.643, 3.735, 24.241], [5.425, 7.234, 22.841], [5.977, 2.78, 14.221], [4.374, 3.826, 19.245], [5.469, 9.453, 17.364], [7.356, 8.992, 16.788], [3.875, 10.696, 19.019], [0.084, 8.95, 18.811], [4.192, 1.979, 20.986], [9.922, 10.753, 19.176], [7.334, 1.219, 14.414], [4.287, 4.024, 13.67], [3.378, 10.479, 16.583], [8.49, 9.73, 14.28], [0.055, 4.437, 14.427], [4.065, 5.655, 20.936], [3.261, 9.218, 14.422], [5.86, -0.057, 14.76], [9.081, 5.981, 15.613], [9.031, 2.066, 14.346], [4.289, 2.114, 17.264], [2.755, 3.855, 15.381], [5.338, 8.555, 13.396], [6.829, 5.355, 20.316], [0.809, 2.8, 14.765], [1.414, 9.748, 17.599], [6.794, 7.713, 15.38], [9.455, 3.843, 18.943], [0.639, 9.207, 13.775]]}, "run_times": ["melt and quench of 2 cells with the learned potential PET-MAD, 64 runs (170 atoms): 2,102 to 7,234 s each on 4 vCPUs (AMD EPYC, Intel Xeon).", "r²SCAN relaxation, 128 runs (170 atoms): 391 to 4,549 s each on 16 vCPUs (AMD EPYC, Intel Xeon).", "HSE06 single point, 4 runs (170 atoms): 601 to 2,364 s each on 16 vCPUs (AMD EPYC, Intel Xeon)."]}